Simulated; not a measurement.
{"formula": "HoSCl", "space_group": "Pmmn", "property": "Bader charges", "method": {"name": "r²SCAN+rVV10, with Bader's analysis of the density", "program": "our DFT code", "known_error": "In our tests on ten compounds of lanthanides with 4f in the core, our DFT code's charge on the lanthanide was 0.03 to 0.08 e higher than VASP's, and no other element's differed by more."}, "notes": ["A Bader charge is not an oxidation state: in a salt it's usually smaller, and in an alloy it also counts how the atoms share the space.", "Our own script averages the atoms' charges, and gives any maximum of the density on a bond between two like atoms of a non-metal or metalloid to those atoms.", "The remaining notes are on the crystal's structure and ground state.", "Ho is calculated as trivalent, with its 4f electrons held in the core, so their moment and levels are left out. Its PAW file is pslibrary's, regenerated with an added f projector that was set by agreement with VASP.", "The gap in r²SCAN+rVV10 is usually too narrow, but the 4f levels that are left out, above all Pr's and Tb's, can really lie inside a wide gap, and make the real one narrower still."], "values": {"mean_charges_e": {"Ho": 2.03, "S": -1.31, "Cl": -0.73}, "mean_basin_volumes_Å3": {"Ho": 15.0, "S": 30.3, "Cl": 32.4}}, "structure": {"origin_choice": 2, "cell": {"a": 3.955, "b": 5.314, "c": 7.425}, "sites": [["Ho", "2a", 0.25, 0.25, 0.1546], ["S", "2b", 0.25, 0.75, 0.0979], ["Cl", "2b", 0.25, 0.75, 0.6097]], "relaxed_in": "r²SCAN+rVV10", "starting_structure": "a calculated one, made by putting other elements into a structure from the Materials Project or the Crystallography Open Database and relaxing it with the learned potential PET-OMat"}, "ground_state": {"method": "r²SCAN+rVV10", "program": "our DFT code", "energy_above_hull_meV_per_atom": 11, "magnetic_order_without_4f_moments": "none"}, "notes_on_the_results": {"notes": ["The remaining notes are on the crystal's structure and ground state.", "The crystal lies 11 meV per atom above another structure of this formula, one built by analogy with a form of DySCl, in space group P2_1/c."]}, "run_times": {"this_property": ["Our DFT code, r²SCAN+rVV10 single point with Bader charges (6 atoms, 240 k-points): 19 s on 4 vCPUs (Intel Xeon)."]}}